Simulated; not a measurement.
{"material": "amorphous As₂₂Se₆₁Te₁₇", "nominal_atomic_percent": {"As": 22.0, "Se": 61.0, "Te": 17.0}, "how_its_cells_were_made": "A learned potential (a NEP) cooled 6 melts of about 100 atoms (starting temperature 1200 K) at 0.7 K/ps, under 0.3 GPa, and another, PET-MAD, annealed them. VASP, in r²SCAN+rVV10 without spin, then relaxed each glass's atoms and volume at 0 K. The melts were cooled under a load, which was chosen to bring six trial glasses near their measured densities. So fast a quench leaves more disorder than a real glass has, and the composition may really crystallise or unmix.", "cell": "Number 1 of 6. One cell's values scatter about the glass's.", "atoms_in_the_cell": {"As": 22, "Se": 61, "Te": 17}, "structure": {"method": "A learned potential's quench, last relaxed in r²SCAN+rVV10 by our DFT code.", "cubic_cell_side_angstrom": 14.471, "positions_angstrom": {"As": [[9.98, 0.36, 10.2], [11.37, 3.37, 7.57], [3.18, 7.18, 11.91], [0.29, 13.48, 6.02], [1.15, 11.62, 2.82], [6.91, 9.75, 7.23], [12.78, 4.43, 11.78], [7.18, 12.94, 8.68], [5.12, 10.3, 13.24], [14.24, 2.83, 5.81], [14.02, 5.73, 8.3], [12.93, 14.12, 11.74], [5.74, 3.31, 2.46], [6.59, 14.46, 13.8], [9.54, 5.94, 11.66], [4.11, 13.89, 1.9], [10.77, 13.17, 0.91], [0.28, 4.7, 0.27], [8.11, 4.25, 8.03], [0.99, 1.37, 10.15], [3.14, 8.79, 4.36], [6.3, 1.72, 10.41]], "Se": [[11.68, 9.7, 0.8], [4.53, 2.38, 7.15], [2.52, 3.78, 0.59], [1.58, 10.53, 11.51], [6.47, 4.27, 4.6], [1.13, 4.6, 6.88], [0.34, 7.04, 0.85], [11.06, 0.13, 5.81], [3.32, 0.99, 3.47], [8.81, 7.75, 13.15], [5.49, 8.39, 3.86], [12.77, 0.59, 4.25], [5.44, 5.59, 1.76], [4.39, 0.8, 14.37], [7.91, 2.85, 1.54], [9.27, 12.49, 9.78], [12.79, 1.78, 0.82], [2.49, 6.59, 3.63], [2.24, 13.99, 10.96], [9.48, 13.68, 4.25], [12.24, 0.2, 9.4], [0.71, 3.53, 3.68], [7.76, 0.51, 1.39], [10.77, 0.45, 12.5], [2.02, 13.07, 1.02], [0.49, 5.24, 12.4], [3.73, 10.12, 9.2], [7.18, 11.32, 1.81], [7.07, 11.23, 12.1], [6.19, 9.43, 0.77], [5.66, 13.89, 10.33], [13.12, 13.21, 0.28], [7.44, 1.88, 12.55], [9.41, 3.75, 6.06], [9.74, 4.45, 13.52], [2.66, 3.17, 10.03], [12.02, 5.62, 6.99], [13.48, 3.69, 9.57], [4.21, 5.23, 14.25], [11.22, 9.33, 8.83], [10.75, 12.09, 3.12], [0.23, 7.05, 3.2], [14.39, 1.53, 12.34], [14.28, 8.2, 6.38], [4.6, 10.36, 7.05], [0.74, 12.36, 8.11], [9.89, 3.55, 9.52], [11.86, 6.63, 11.36], [11.47, 5.61, 0.26], [2.89, 10.04, 2.3], [10.08, 11.13, 14.29], [5.38, 8.1, 12.29], [2.84, 13.28, 8.79], [1.96, 8.88, 13.15], [6.84, 7.32, 9.57], [4.34, 2.65, 11.57], [4.39, 4.26, 5.66], [1.34, 1.12, 6.54], [8.72, 6.66, 8.23], [7.79, 11.31, 5.64], [2.11, 12.29, 4.91]], "Te": [[2.74, 7.73, 9.33], [7.98, 0.59, 7.36], [9.35, 8.23, 2.62], [13.59, 10.75, 13.9], [12.01, 10.44, 11.14], [10.73, 5.74, 2.64], [12.61, 9.58, 5.22], [5.68, 0.62, 5.74], [6.67, 7.45, 5.92], [11.59, 11.29, 7.23], [5.99, 12.07, 3.96], [9.95, 8.22, 5.26], [0.83, 1.39, 2.3], [14.35, 9.29, 10.04], [6.05, 5.22, 10.75], [8.59, 9.38, 11.22], [11.37, 2.27, 2.81]]}}, "density": {"method": "The volume that VASP's r²SCAN+rVV10 gave after the learned potential's quench.", "known_error": "It was about 4% under the measured density in 32 chalcogenide glasses and films.", "g_per_cm3": 4.73}, "thermal_conductivity": {"method": "Calculated by the harmonic theory of Allen and Feldman, in r²SCAN+rVV10 without spin, by our plane-wave PAW DFT code. That relaxed the cell's atoms again at its volume, to 0.003 eV/Å, and found its force constants by perturbation theory, at 300 eV and Γ. They were interpolated to 4×4×4 wavevectors. The long-ranged forces of the Born charges are left out in this cell, where the filled and empty levels at that k-point, which may be a defect's, lie within 0.5 eV, and the levels there are smeared by 0.05 eV. A mode's diffusivity sums its couplings to the others by the heat flux, and we gave that sum's delta function a Gaussian's standard deviation of 0.33 meV, which is four spacings of the lower half of the modes. The modes have Bose–Einstein statistics, and the structure is frozen at every temperature. Anharmonicity, the long free paths of sound waves, any electrons' heat and a film's interfaces are left out.", "known_error": "It usually reads low, and it failed its check on changes. For about 35 chalcogenide glasses and films at room temperature, it gave a median of about 0.75 of the measured value, and 0.6 to 1.15 for eight in ten. Most bulk selenides read about 0.7, as did Ge₂Sb₂Te₅, the best-measured film, while one laboratory's films and two Te-rich glasses mostly read high. It followed the changes among bulk Ge–Ga–Se glasses, but among like tellurides it did worse than assuming none. Other temperatures are unchecked, and many such glasses soften or crystallise below 600 K.", "at_300_k_w_per_m_k": 0.145, "along_x_y_and_z_at_300_k_w_per_m_k": [0.152, 0.125, 0.157], "by_temperature_w_per_m_k": {"100 K": 0.134, "150 K": 0.14, "200 K": 0.143, "250 K": 0.144, "300 K": 0.145, "400 K": 0.146, "500 K": 0.146, "600 K": 0.146}}, "run_times": ["r²SCAN+rVV10 relaxation, perturbation theory and Allen–Feldman sums in our DFT code (100 atoms): 1,047 s on 16 vCPUs (AMD EPYC)."]}